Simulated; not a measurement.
{"formula": "ZnNiCoO(PO4)2", "space_group": "Pnma", "property": "electric field gradients and quadrupole couplings", "method": {"name": "r²SCAN+U (U = 2.4 eV on Ni and 2.3 eV on Co)", "program": "our DFT code", "known_error": "In our tests on 74 crystals, none a known magnet or with a U, 83 quadrupole couplings lay typically 10% from the measured ones, but small ones can be far off, and in four salts with nearly degenerate d orbitals Fe's Mössbauer splittings were mostly 1.6 to 3 times too large."}, "notes": ["The gradients are for atoms at rest. Vzz is the tensor's principal value of largest size. A coupling is the size of eQVzz/h, for the isotope's tabulated quadrupole moment Q (Stone, IAEA, INDC(NDS)-0833, 2021). A site's number counts its element's sites in the structure's order.", "The gradient at Ni is less sure than the known error says. In our repeats of gradients over 0.3 × 10²¹ V/m² that passed our other checks, our DFT code's and VASP's sizes differed by over a quarter at 17 of 48 sites of Ni and 12 of 44 of Ir, against 4% of all others.", "The gradients are those of the magnetic state, whose order, uneven filling of the orbitals or slight distortion can give a site a gradient or an asymmetry that the structure's symmetry forbids. Where it makes a site's atoms differ, the largest is given. An NQR line leaves out the hyperfine field of that order, which would split it.", "The remaining notes are on the crystal's structure and ground state.", "In our tests on oxides, the gap in r²SCAN with a U missed measured ones by 0.5 eV on average, and was about as often too wide as too narrow.", "r²SCAN+U can choose the wrong magnetic order, or give one to a crystal that really has none."], "caution": "Some of these results are doubtful; see the notes after them.", "structure": {"cell": {"a": 13.847, "b": 6.129, "c": 7.425}, "sites": [["Zn", "4c", 0.2268, 0.25, 0.0697], ["Ni", "4a", 0, 0, 0], ["Co", "4c", 0.1172, 0.25, 0.6571], ["P", "4c", 0.3028, 0.25, 0.6233], ["P", "4c", 0.4342, 0.25, 0.1492], ["O", "4c", 0.0041, 0.25, 0.5029], ["O", "4c", 0.054, 0.25, 0.8516], ["O", "4c", 0.2173, 0.25, 0.4852], ["O", "4c", 0.2504, 0.25, 0.8061], ["O", "4c", 0.4858, 0.25, 0.332], ["O", "8d", 0.1403, 0.5615, 0.6438], ["O", "8d", 0.1403, 0.5363, 0.0972]], "relaxed_in": "r²SCAN+U (U = 2.4 eV on Ni and 2.3 eV on Co)", "starting_structure": "a calculated one from the Materials Project"}, "values": {"sites": {"Zn": {"Vzz_1e21_V_per_m2": 1.83, "asymmetry": 0.76, "isotope": "67Zn", "quadrupole_coupling_size_MHz": 5.4, "highest_NQR_line_MHz": 1.49}, "Ni": {"Vzz_1e21_V_per_m2": -3.73, "asymmetry": 0.73, "isotope": "61Ni", "quadrupole_coupling_size_MHz": 14.6, "highest_NQR_line_MHz": 7.94}, "Co": {"Vzz_1e21_V_per_m2": 14.8, "asymmetry": 0.07, "Vzz_axis": "towards a neighbouring O", "isotope": "59Co", "quadrupole_coupling_size_MHz": 150, "highest_NQR_line_MHz": 32.2}, "P1": {"Vzz_1e21_V_per_m2": -1.67, "asymmetry": 0.38}, "P2": {"Vzz_1e21_V_per_m2": -2.5, "asymmetry": 0.62}, "O1": {"Vzz_1e21_V_per_m2": 10.9, "asymmetry": 0.05, "isotope": "17O", "quadrupole_coupling_size_MHz": 6.73, "highest_NQR_line_MHz": 2.02}, "O2": {"Vzz_1e21_V_per_m2": -7.09, "asymmetry": 0.97, "isotope": "17O", "quadrupole_coupling_size_MHz": 4.39, "highest_NQR_line_MHz": 1.17}, "O3": {"Vzz_1e21_V_per_m2": -11.9, "asymmetry": 0.39, "isotope": "17O", "quadrupole_coupling_size_MHz": 7.37, "highest_NQR_line_MHz": 2.15}, "O4": {"Vzz_1e21_V_per_m2": -9.82, "asymmetry": 0.96, "isotope": "17O", "quadrupole_coupling_size_MHz": 6.08, "highest_NQR_line_MHz": 1.62}, "O5": {"Vzz_1e21_V_per_m2": -9.22, "asymmetry": 0.89, "isotope": "17O", "quadrupole_coupling_size_MHz": 5.71, "highest_NQR_line_MHz": 1.54}, "O6": {"Vzz_1e21_V_per_m2": -10.0, "asymmetry": 0.58, "isotope": "17O", "quadrupole_coupling_size_MHz": 6.19, "highest_NQR_line_MHz": 1.76}, "O7": {"Vzz_1e21_V_per_m2": 8.79, "asymmetry": 0.92, "isotope": "17O", "quadrupole_coupling_size_MHz": 5.44, "highest_NQR_line_MHz": 1.46}}}, "ground_state": {"method": "r²SCAN+U", "program": "our DFT code", "energy_above_hull_meV_per_atom": 104, "magnetic_order": "ferrimagnetic", "kind_of_order_is_decided_in_this_method": false}, "notes_on_the_results": {"notes": ["Among the atoms of Co, Vzz lies along 2 different directions.", "By Löwdin's projections, Co's d orbitals hold 6.95 electrons, and dxy + dx²−y² − (dxz + dyz)/2 − dz² is +0.70, with z along the axis of Vzz. These counts move charge from anions to cations, so they compare only between sites with like neighbours, and to about 0.03 electron. A positive imbalance makes Vzz more positive, but uneven p orbitals, which aren't counted, often outweigh it.", "Where the asymmetry is near 1, Vzz's sign and axis say little.", "The remaining notes are on the crystal's structure and ground state.", "Started from a learned potential's guess instead, DFT relaxes the crystal into another form, with space group Pnma and 10.79 Å³ per atom, which is 10 meV per atom lower, and which the energy above the hull doesn't count.", "The magnetic order is undecided, since the lowest states are too close to rank with confidence.", "The gap depends on the order: in r²SCAN+U and on the same k-points, another state, with opposed spins and no net moment, has a gap that is 0.09 eV wider.", "The electrons with a U may settle in several states, and this is the lowest that a search found in this cell."]}, "run_times": {"this_property": ["Our DFT code, r²SCAN+U single point with electric field gradients (56 atoms, 64 k-points, spin-polarised): 4.4 min on 16 vCPUs (Intel Xeon).", "Our DFT code, r²SCAN+U single point (56 atoms, 64 k-points, spin-polarised): 4.8 min on 16 vCPUs (Intel Xeon).", "Together these used 2.5 vCPU-hours."]}}